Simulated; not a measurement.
{"formula": "SiC", "space_group": "P3m1", "property": "quasiparticle band gap", "method": {"name": "G₀W₀ from r²SCAN, without phonons or spin–orbit coupling", "program": "dft", "known_error": "In our tests on 44 semiconductors without heavy atoms, none an oxide, G₀W₀ from r²SCAN missed the measured band gap by 0.15 eV on average, and was more often too wide."}, "notes": ["Excitons absorb light below this gap: by some tens of meV in a covalent semiconductor, by up to several tenths of an eV in an oxide, and by 1 to 4 eV where molecular ions or separate groups, such as NO₂⁻ or VO₄³⁻, hold them.", "The DFT code gives the quasiparticle levels, and our own scripts extrapolate them in plane waves and k-points and interpolate them onto a denser mesh of k-points."], "caution": "Some of these results are doubtful; see the notes after them.", "values": {"band_gap_eV": 2.88, "gap_type": "indirect", "valence_top_at": "Γ", "conduction_bottom_at": "M", "least_direct_gap_eV": 4.11, "least_direct_gap_at": "L", "numerical_error_eV": 0.11, "quasiparticle_weight_at_valence_top": 0.8, "quasiparticle_weight_at_conduction_bottom": 0.83, "gap_between_the_same_states_in_r²SCAN_eV": 1.97, "gap_between_the_same_states_with_bare_exchange_eV": 8.5}, "measured": ["Measured on SiC (4H, P63mc): band gap 3.26 eV (300 K).", "Measured on SiC (2H, P63mc): band gap 3.2 eV.", "Measured on SiC (α (hexagonal), P63mc): band gap 2.9 eV.", "Measured on SiC (cubic, F-43m): smallest direct gap 6.0 eV (300 K).", "Measured on SiC (3C, F-43m): smallest direct gap 6.0 eV (298 K)."], "structure": {"cell": {"a": 3.079, "c": 52.865}, "sites": [["Si", "1a", 0, 0, 0], ["Si", "1a", 0, 0, 0.0953], ["Si", "1a", 0, 0, 0.238], ["Si", "1a", 0, 0, 0.4285], ["Si", "1a", 0, 0, 0.5238], ["Si", "1a", 0, 0, 0.7142], ["Si", "1a", 0, 0, 0.8095], ["Si", "1b", "1/3", "2/3", 0.0477], ["Si", "1b", "1/3", "2/3", 0.1905], ["Si", "1b", "1/3", "2/3", 0.3333], ["Si", "1b", "1/3", "2/3", 0.4761], ["Si", "1b", "1/3", "2/3", 0.619], ["Si", "1b", "1/3", "2/3", 0.7619], ["Si", "1b", "1/3", "2/3", 0.9048], ["Si", "1c", "2/3", "1/3", 0.1429], ["Si", "1c", "2/3", "1/3", 0.2856], ["Si", "1c", "2/3", "1/3", 0.3809], ["Si", "1c", "2/3", "1/3", 0.5714], ["Si", "1c", "2/3", "1/3", 0.6667], ["Si", "1c", "2/3", "1/3", 0.8571], ["Si", "1c", "2/3", "1/3", 0.9524], ["C", "1a", 0, 0, 0.0357], ["C", "1a", 0, 0, 0.131], ["C", "1a", 0, 0, 0.2738], ["C", "1a", 0, 0, 0.4642], ["C", "1a", 0, 0, 0.5595], ["C", "1a", 0, 0, 0.7499], ["C", "1a", 0, 0, 0.8453], ["C", "1b", "1/3", "2/3", 0.0835], ["C", "1b", "1/3", "2/3", 0.2262], ["C", "1b", "1/3", "2/3", 0.3691], ["C", "1b", "1/3", "2/3", 0.512], ["C", "1b", "1/3", "2/3", 0.6548], ["C", "1b", "1/3", "2/3", 0.7977], ["C", "1b", "1/3", "2/3", 0.9406], ["C", "1c", "2/3", "1/3", 0.1786], ["C", "1c", "2/3", "1/3", 0.3213], ["C", "1c", "2/3", "1/3", 0.4166], ["C", "1c", "2/3", "1/3", 0.6071], ["C", "1c", "2/3", "1/3", 0.7024], ["C", "1c", "2/3", "1/3", 0.8928], ["C", "1c", "2/3", "1/3", 0.9881]], "relaxed_in": "r²SCAN", "starting_structure": "a calculated one from the Materials Project"}, "ground_state": {"method": "r²SCAN", "program": "dft", "energy_above_hull_meV_per_atom": 0, "band_gap_eV": 1.97, "magnetic_order": "none"}, "notes_on_the_results": {"notes": ["Those differ slightly, which adds to the error of any difference between the runs, and can by itself fail a check.", "On 25 k-points, with the screening and the empty bands cut off at 100 eV, G₀W₀'s gap is an unconverged 2.46 eV. Extrapolating the mesh, from 16 and 25 points, changes that by +0.04 eV. Extrapolating the basis, by runs with harder PAW files and cutoffs of up to 260 eV on a coarser mesh, and by a remainder that is fitted to higher cutoffs in small cells, changes it by +0.39 eV. The numerical error is about ±0.11 eV, mostly from carrying the basis's effect from the coarser mesh to the edge states."]}, "run_times": {"this_property": ["G₀W₀@r²SCAN quasiparticle energies with their ground state, 2 runs (42 atoms, 1,069 bands, 100 eV screening cutoff): 70 s (16 k-points) and 2.5 min (25 k-points) on 16 vCPUs (AMD EPYC).", "G₀W₀@r²SCAN quasiparticle energies with their ground state (42 atoms, 4 k-points, 1,069 bands, 100 eV screening cutoff): 28 s on 4 vCPUs (AMD EPYC).", "G₀W₀@r²SCAN quasiparticle energies with their ground state (42 atoms, 4 k-points, 1,144 bands, 105 eV screening cutoff): 7.7 min on 4 vCPUs (AMD EPYC).", "G₀W₀@r²SCAN quasiparticle energies with their ground state (42 atoms, 4 k-points, 2,173 bands, 165 eV screening cutoff): 7.9 min on 16 vCPUs (AMD EPYC).", "G₀W₀@r²SCAN quasiparticle energies with their ground state (42 atoms, 4 k-points, 4,215 bands, 260 eV screening cutoff): 19 min on 60 vCPUs (Intel Xeon).", "r²SCAN single point with band energies (42 atoms, 64 k-points, bands at 6 k-points): 9 s on 16 vCPUs (AMD EPYC).", "Together these used 23 vCPU-hours."]}}